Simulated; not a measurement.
{"formula": "Ag3Zn", "space_group": "C2/m", "property": "electric field gradients and quadrupole couplings", "method": {"name": "r²SCAN", "program": "dft", "known_error": "In our tests on 74 crystals, 83 quadrupole couplings of various elements lay typically 10% from the measured ones, and within 25% four times in five, though small ones can be far off."}, "notes": ["The gradients are for atoms at rest. Vzz is the tensor's principal value of largest size. A coupling is the size of eQVzz/h, for the isotope's tabulated quadrupole moment Q (Stone, IAEA, INDC(NDS)-0833, 2021). A site's number counts its element's sites in the structure's order."], "caution": "Some of these results are doubtful; see the notes after them.", "values": {"sites": {"Ag1": {"Vzz_1e21_V_per_m2": 2.07, "asymmetry": 0.84}, "Ag2": {"Vzz_1e21_V_per_m2": 1.23, "asymmetry": 0.02}, "Zn": {"Vzz_1e21_V_per_m2": -1.36, "asymmetry": 0.15, "Vzz_axis": "at 35° to its shortest bond (to Ag)", "isotope": "67Zn", "quadrupole_coupling_size_MHz": 4.0, "highest_NQR_line_MHz": 1.19}}}, "structure": {"cell": {"a": 9.529, "b": 2.901, "c": 4.899, "beta": 102.99}, "sites": [["Ag", "2a", 0, 0, 0], ["Ag", "4i", 0.2409, 0, 0.7428], ["Zn", "2d", 0, 0.5, 0.5]], "relaxed_in": "r²SCAN", "starting_structure": "a calculated one from the Alexandria database"}, "ground_state": {"method": "r²SCAN", "program": "dft", "energy_above_hull_meV_per_atom": 15, "magnetic_order": "none"}, "notes_on_the_results": {"notes": ["At Ag1 and Ag2, a coarser mesh of k-points may change the gradient by up to a quarter, or by 0.04 × 10²¹ V/m² where it is small.", "Where the asymmetry is near 1, Vzz's sign and axis say little."]}, "run_times": {"this_property": ["r²SCAN single point with electric field gradients, 2 runs (4 atoms): 21 s (6,480 k-points) and 48 s (16,000 k-points) on 16 vCPUs (AMD EPYC)."]}}